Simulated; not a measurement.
{"material": "amorphous Si₅₀K₂₉P₂₁ oxide", "nominal_atomic_percent": {"K": 10.86, "O": 62.55, "P": 7.87, "Si": 18.73}, "how_its_cells_were_made": "The learned potential PET-MAD-S 1.6 cooled 6 melts of about 98 atoms (starting temperature 3200 to 4100 K) at 70 to 91 K/ps, with its pressure corrected to DFT's, to 45% of their starting temperature, and then to 300 K in a few ps. VASP, in r²SCAN+rVV10 without spin, then relaxed each glass's atoms and volume at 0 K. Springs kept the hot anions from pairing. So fast a quench leaves more disorder than a real glass has, and the composition may really crystallise or unmix.", "cells": 6, "density": {"method": "The volume that VASP's r²SCAN+rVV10 gave after the learned potential's quench.", "known_error": "It was 4% from the measured density (root mean square) in 45 oxide glasses and dense films.", "g_per_cm3": 2.36}, "thermal_conductivity": {"method": "Calculated by the harmonic theory of Allen and Feldman, in r²SCAN+rVV10 without spin, by our plane-wave PAW DFT code. That relaxed each cell's atoms again at its volume, to 0.003 eV/Å, and found its force constants by perturbation theory, at 500 eV and Γ. They were interpolated to 4×4×4 wavevectors, with the long-ranged forces of the Born charges. A mode's diffusivity sums its couplings to the others by the heat flux, and we gave that sum's delta function a Gaussian's standard deviation of 1.3 to 1.4 meV, which is four spacings of the lower half of the modes. The modes have Bose–Einstein statistics, and the structure is frozen at every temperature. Anharmonicity, the long free paths of sound waves, any electrons' heat and a film's interfaces are left out.", "known_error": "It usually reads low, and it failed its check on films. For about 55 bulk oxide glasses at room temperature, it gave a median 0.8 of the measured value, and 0.65 to 1.1 for eight in ten. About a quarter of those were measured as diffusivities, which we multiplied by our own heat capacities. For 19 oxide and nitride films the median was 0.8 too, but that range was 0.5 to 1.6, and it predicted the changes between one laboratory's films no better than assuming none. In–Zn and In–Ga–Zn oxides read 0.45 to 0.75, and no oxide of Hf or Zr could be checked. Other temperatures are nearly unchecked, and the cold values can be much lower still, as Si₃N₄'s was at 100 K.", "numerical_tests": "In tests on three to fourteen oxide cells each, other k-points, a higher cutoff or HSE06 moved the value at 300 K by under 2%. Twice the atoms moved Al₂O₃'s by 2%, and SiO₂'s by −1 ± 8%. VASP's force constants, with our own sum, agreed within 3% in two cells.", "cautions": ["Some of these results are doubtful; see the notes after them."], "at_300_k_w_per_m_k": 0.564, "its_standard_error_over_the_cells": 0.02, "by_cell_at_300_k_w_per_m_k": {"1": 0.525, "2": 0.559, "3": 0.642, "4": 0.515, "5": 0.556, "6": 0.59}, "thermal_diffusivity_at_300_k_mm2_per_s": 0.328, "by_temperature_w_per_m_k": {"100 K": 0.33, "150 K": 0.421, "200 K": 0.483, "250 K": 0.529, "300 K": 0.564, "400 K": 0.615, "500 K": 0.648, "600 K": 0.67}, "notes_on_the_results": {"cautions": ["In cells 1, 3 and 6, some interpolated modes away from Γ are imaginary, and are left out."]}}, "minimum_thermal_conductivity": {"method": "Cahill and Pohl's formula, for comparison, with the speeds of sound from Voigt's averages of VASP's r²SCAN+rVV10 elastic constants. For those a learned potential proposed how the ions follow a strain.", "known_error": "For about 75 oxides and nitrides, the value at 300 K was a median 1.0 times the measured one, and 0.7 to 1.6 for eight in ten. Such cells' Young's moduli average about a fifth under the measured ones, so the speeds are probably a tenth low.", "longitudinal_and_transverse_speeds_km_per_s": [4.23, 2.48], "at_300_k_w_per_m_k": 0.77, "at_high_temperature_w_per_m_k": 0.82}, "thermodynamics": {"method": "Our harmonic sums over the same r²SCAN+rVV10 modes of our DFT code, at constant volume.", "known_error": "They weren't checked against measurements. They leave out anharmonicity, expansion, the glass transition and the configurational entropy.", "heat_capacity_j_per_g_k": {"100 K": 0.327, "150 K": 0.46, "200 K": 0.567, "250 K": 0.655, "300 K": 0.729, "400 K": 0.841, "500 K": 0.917, "600 K": 0.97}, "vibrational_entropy_at_300_k_j_per_k_and_mole_of_atoms": 18.3, "zero_point_energy_mev_per_atom": 93.6}, "vibrations": {"method": "Our sums over the same harmonic r²SCAN+rVV10 modes and Allen–Feldman diffusivities of our DFT code, with the cells pooled. A participation ratio is 1 where all atoms share a mode's energy equally.", "known_error": "They weren't checked against measurements. In four cells of various glasses, VASP's wavenumbers agreed within about 5 cm⁻¹ (root mean square). So small a cell describes the lowest band poorly, and overstates a localised mode's participation ratio.", "columns": ["per cent of the modes", "their mean diffusivity in mm²/s", "per cent of the conductivity at 300 K", "their mean participation ratio at Γ", "per cent of the infrared intensity at Γ, by the Born charges of every cell"], "by_wavenumber_per_cm": {"0 to 100": [11.7, 0.545, 30.0, 0.28, 0.7], "100 to 200": [16.0, 0.398, 29.1, 0.31, 2.0], "200 to 300": [10.6, 0.293, 13.1, 0.38, 1.3], "300 to 400": [10.8, 0.261, 10.6, 0.4, 2.8], "400 to 500": [10.4, 0.227, 7.8, 0.4, 9.8], "500 to 600": [6.2, 0.153, 2.7, 0.3, 4.2], "600 to 700": [4.5, 0.206, 2.1, 0.31, 3.1], "700 to 800": [6.3, 0.179, 2.0, 0.24, 6.1], "800 to 900": [3.0, 0.086, 0.4, 0.15, 3.3], "900 to 1000": [3.8, 0.098, 0.4, 0.11, 19.5], "1000 to 1100": [6.8, 0.168, 0.9, 0.18, 25.0], "1100 to 1200": [6.8, 0.204, 0.8, 0.19, 14.5], "1200 to 1300": [2.3, 0.112, 0.1, 0.06, 6.0], "1300 to 1400": [1.0, 0.066, 0.0, 0.04, 1.7]}}, "dielectric_response": {"method": "Perturbation theory in r²SCAN+rVV10 by our DFT code, on a shifted 2×2×2 mesh, with the ions' part from the harmonic modes at Γ. One soft mode can dominate that part in a cell, so these are medians over every cell.", "known_error": "These weren't themselves checked against measurements. In 356 oxide cells both constants were a median 2% above those of a method in VASP, whose static constant erred by about 25% against measured oxides. That one was 1.6 to 1.8 times too high for five of nine films with much La or Zr, and only 0.4 to 0.6 of the four highest measured constants, those of Nb₂O₅, SrTa₂O₆, LaLuO₃ and a bismuth borate.", "electronic_dielectric_constant": 2.21, "static_dielectric_constant": 5.56, "mean_born_charges_e": {"K": 1.19, "O": -1.55, "P": 3.23, "Si": 3.13}}, "run_times": ["r²SCAN+rVV10 relaxation, perturbation theory with a field and Allen–Feldman sums in our DFT code, 6 runs (97 to 103 atoms): 438 to 535 s each on 16 vCPUs (AMD EPYC)."]}